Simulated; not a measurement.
{"formula": "Ag2Ga2TeS3", "space_group": "C2", "property": "quasiparticle band gap", "method": {"name": "G₀W₀ from r²SCAN with the DFT code's correction for the incomplete basis, without phonons or spin–orbit coupling, but for the values that name the coupling", "program": "The DFT code, with the basis correction from", "known_error": "In our tests on 29 compounds of Ag, G₀W₀ from r²SCAN with the basis correction and the self-energy's diagonal alone missed 16 measured band gaps by 0.2 eV on average (by 7% in the median) and by 0.4 at worst, and was too wide in 4 and too narrow in 12. It lay from 0.27 eV below to 0.70 eV above the 13 measured optical gaps, which excitons can lower, and differed from them by 9% in the median. Spin–orbit coupling was included in those tests."}, "notes": ["For the gap with spin–orbit coupling, each band edge is moved as the coupling moves it in r²SCAN."], "structure": {"cell": {"a": 12.124, "b": 5.797, "c": 6.044, "beta": 117.53}, "sites": [["Ag", "4c", 0.143, 0, 0.8735], ["Ga", "4c", 0.1292, 0.4557, 0.3928], ["Te", "2a", 0, 0.703, 0], ["S", "2b", 0, 0.2462, 0.5], ["S", "4c", 0.2492, 0.7123, 0.7033]], "relaxed_in": "r²SCAN", "starting_structure": "a calculated one, made by putting other elements into a structure from the Materials Project or the Crystallography Open Database and relaxing it with the learned potential PET-OMat"}, "values": {"band_gap_eV": 2.16, "gap_type": "direct", "valence_top_at": "Γ", "conduction_bottom_at": "Γ", "least_direct_gap_eV": 2.16, "numerical_error_eV": 0.25, "quasiparticle_weight_at_valence_top": 0.77, "quasiparticle_weight_at_conduction_bottom": 0.8, "gap_between_the_same_states_in_r²SCAN_eV": 1.33, "gap_between_the_same_states_with_bare_exchange_eV": 7.9, "band_gap_with_spin_orbit_eV": 2.13, "least_direct_gap_with_spin_orbit_eV": 2.13}, "ground_state": {"method": "r²SCAN", "program": "dft", "energy_above_hull_meV_per_atom": 25, "band_gap_eV": 1.33, "band_gap_with_spin_orbit_eV": 1.31, "magnetic_order": "none"}, "notes_on_the_results": {"notes": ["On 64 k-points, with the screening and the empty bands cut off at 100 eV, G₀W₀'s gap is an unconverged 1.89 eV between the final edge states. Extrapolating the mesh, from 30 and 64 points, changes that by +0.02 eV. The DFT code's own correction for the incomplete basis, taken from two further runs on that finer mesh, one without it and one with it and with the program's own choice of bands and screening cutoff, changes it by +0.25 eV. The numerical error is about ±0.25 eV, mostly from the basis. The basis's share of that error isn't measured for this crystal, but is taken as 40% of the correction, and at least 0.25 eV.", "The compact d levels of Ag converge very slowly with the basis in GW, so where they form a band edge, the gap rests on the DFT code's correction for that basis, and may be off by a few tenths of an eV.", "As is usual, this G₀W₀ takes only the self-energy's diagonal, and linearises the quasiparticle equation. The weights Z are from the runs without the basis correction.", "The DFT code gives the quasiparticle levels and their correction for the basis, and our own scripts extrapolate them in k-points and interpolate them onto a denser mesh of k-points."]}, "run_times": {"this_property": ["G₀W₀@r²SCAN quasiparticle energies with their ground state (8 atoms, 30 k-points, 477 bands, 100 eV screening cutoff): 51 s on 4 vCPUs (AMD EPYC).", "G₀W₀@r²SCAN quasiparticle energies with their ground state (8 atoms, 4×4×4 k-mesh, 477 bands, 100 eV screening cutoff): 47 s on 16 vCPUs (AMD EPYC).", "r²SCAN single point with band energies, 2 runs (8 atoms, 60 k-points): 11 s (bands at 1 k-point) and 17 s (bands at 24 k-points) on 4 vCPUs (AMD EPYC).", "G₀W₀@r²SCAN quasiparticle energies without the basis correction, with their ground state (8 atoms, 4×4×4 k-mesh, 477 bands, 100 eV screening cutoff): 4.5 min on 4 vCPUs (Intel Xeon).", "G₀W₀@r²SCAN quasiparticle energies with the basis correction, with their ground state (8 atoms, 4×4×4 k-mesh, 296 bands, 100 eV screening cutoff): 5.3 min on 4 vCPUs (Intel Xeon).", "r²SCAN+SOC single point with band energies (8 atoms, 60 k-points, with a search for the band edges over many further k-points): 15 s on 16 vCPUs (AMD EPYC).", "Together these used 61 vCPU-minutes."]}}